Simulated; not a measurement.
{"formula": "C16H12N8Zn", "space_group": "C2/c", "property": "orbital make-up of the electronic states", "method": {"name": "r²SCAN+rVV10, with Löwdin's projections of the states", "program": "our DFT code", "known_error": "In our tests on 61 crystals, our DFT code and VASP agreed within 0.05 eV on a centre and 1 point on a share nine times in ten, but another choice of orbitals often changes a share by 10 to 60% of itself, and typically moves a centre by 0.1 eV, or by 0.3 for an early metal's d and 0.7 for a metal's p."}, "notes": ["Our DFT code projects the states on free atoms' orbitals, made orthogonal by Löwdin's method, and our own script averages over energy, so counts and shares are approximate.", "A shell's centre is the mean energy of the middle 80% of its filled states, over all its element's atoms, and its marks are the means around their 10% and 90% points. Its count includes its share of the bonds, so a formally empty shell has one too.", "What a shell has below the lowest energy that is counted, as in the 2s bands of N, O and F, is left out, so its count can be short.", "In our tests against measurement (in arXiv:1505.05245 and arXiv:2007.11150), r²SCAN put the d states of Zn and Cd 1.6 to 3.2 eV too high.", "Energies are from the valence-band top, and states are counted down to −12 eV, or −17 for Zn 3d. A shell may have gaps between its marks, so its centre is a mean and needn't be a level. Weight in a distant band can pull a mark far out, and the centre too.", "The shares of the highest filled and the lowest empty state are means over any states that are degenerate with them. Those within 0.3 eV can differ, since a flatter band nearby can outweigh that state.", "The rest of the states lies in shells that aren't named, such as most elements' outer s, or in no orbital, as between the atoms. Most metals' empty p shells aren't projected on, so their neighbours' counts and shares take in part of that weight.", "The remaining notes are on the crystal's structure and ground state.", "The gap in r²SCAN+rVV10 is typically 20 to 30% too narrow, by our tests."], "caution": "The crystal's structure or ground state is in some doubt; see the notes after the results.", "values": {"filled_shells": {"Zn 3d": {"electrons_per_atom": 9.9, "centre_eV": -4.2, "lower_mark_eV": -5.6, "upper_mark_eV": -2.1}, "C 2p": {"electrons_per_atom": 2.7, "centre_eV": -4.63, "lower_mark_eV": -9.5, "upper_mark_eV": -1.2}, "N 2p": {"electrons_per_atom": 3.8, "centre_eV": -3.56, "lower_mark_eV": -8.7, "upper_mark_eV": -0.5}, "H 1s": {"electrons_per_atom": 0.7, "centre_eV": -5.4, "lower_mark_eV": -9.9, "upper_mark_eV": -2.4}}, "shares_within_0.3_eV_of_the_valence_band_top_percent": {"N 2p": 86, "C 2p": 6, "Zn 3d": 5, "H 1s": 1, "the rest": 3}, "shares_within_0.3_eV_of_the_conduction_band_bottom_percent": {"C 2p": 69, "N 2p": 22, "H 1s": 3, "the rest": 6}, "shares_of_the_highest_filled_state_percent": {"N 2p": 87, "Zn 3d": 5, "C 2p": 4, "H 1s": 1, "the rest": 3}, "shares_of_the_lowest_empty_state_percent": {"C 2p": 64, "N 2p": 24, "H 1s": 5, "the rest": 8}}, "structure": {"cell": {"a": 15.065, "b": 9.754, "c": 12.671, "beta": 118.46}, "sites": [["Zn", "4c", 0.25, 0.25, 0], ["C", "8f", 0.0392, 0.1646, 0.9513], ["C", "8f", 0.0575, 0.1693, 0.2725], ["C", "8f", 0.109, 0.2996, 0.334], ["C", "8f", 0.1013, 0.3533, 0.4314], ["C", "8f", 0.1095, 0.1479, 0.721], ["C", "8f", 0.1463, 0.4778, 0.4798], ["C", "8f", 0.1649, 0.3742, 0.2925], ["C", "8f", 0.2076, 0.4982, 0.3457], ["N", "8f", 0.0459, 0.1054, 0.6148], ["N", "8f", 0.1173, 0.2124, 1.0188], ["N", "8f", 0.1726, 0.1749, 0.8176], ["N", "8f", 0.1975, 0.4494, 0.937], ["H", "8f", 0.0727, 0.151, 0.1977], ["H", "8f", 0.0593, 0.3, 0.4684], ["H", "8f", 0.09, 0.0829, 0.3345], ["H", "8f", 0.1403, 0.4764, 0.0541], ["H", "8f", 0.1744, 0.336, 0.2182], ["H", "8f", 0.2506, 0.4405, 0.8147]], "relaxed_in": "r²SCAN+rVV10", "starting_structure": "a measured one from the Crystallography Open Database"}, "ground_state": {"method": "r²SCAN+rVV10", "program": "our DFT code", "energy_above_hull_meV_per_atom": 239, "magnetic_order": "none"}, "notes_on_the_results": {"notes": ["The remaining notes are on the crystal's structure and ground state.", "Its volume ends 5% smaller and its cell's a ends 9% shorter than in the measured structure from which it began. The calculation leaves out thermal and zero-point expansion."]}, "run_times": {"this_property": ["Our DFT code, r²SCAN+rVV10 single point with density of states (74 atoms, 4×4×4 k-mesh, 8×8×8 k-mesh for the density of states): 5.0 min on 16 vCPUs (AMD EPYC)."]}}